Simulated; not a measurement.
{"property": "formation energy and charge levels of a defect in a 2D semiconductor or insulator", "host": "monolayer SnS (puckered)", "formula": "SnS", "defect": "a vacancy on a site of Sn beside a vacancy on a site of S across the layer", "symbol": "v_Sn–v_S(across)", "series": ["Atoms on a site of Sn, beside a vacancy on a site of S across the layer, in monolayer SnS, with what is put in changing", "Monolayers with a vacancy on the site of a cation beside a vacancy on the site of an anion across the layer, with the host changing"], "method": "Plane-wave PAW DFT in our DFT code, on a free-standing monolayer that repeats only in its plane, with no symmetry and no vibrations. r²SCAN+rVV10 made 79 rough relaxations in a cell of 48 sites at one k-point, from different sites, remade bonds, random moves and net spins, and from the lowest neutral shapes among 120 relaxations in a learned potential. The search had no starts from the learned potential PET-MAD. In 3,051 other cases its starts gave a neutral form over 0.1 eV (4% of a typical gap) below the other first starts' in 1.0%, and such a form of another defect in 2.4%. That test covered only neutral states. r²SCAN+rVV10 relaxed the lowest few at each charge in the main cell of 100 sites at Γ, and HSE06, which has no dispersion here, relaxed the lowest few of those, and each charge's shape at the next. r²SCAN+rVV10 also tried HSE06's lowest. rev-vdW-DF2 relaxed only r²SCAN+rVV10's lowest, or failing that HSE06's. Each of these three functionals has its own lattice, which is held. Forces were brought under 0.025 eV/Å. The charges from −2 to +2 were tried. The screened hybrid is a single point on HSE06's structure. It is r²SCAN with a share of exact exchange that follows the sheet's calculated screening, from 10% at short range to 100% at long range. Spin–orbit coupling is only in the values that name it, which are single points with any moment along the normal. Each listed charge's lowest state in the main cell was tested by our DFT code's search for lower electronic states. A charged cell is corrected to a lone defect by our own form of the dielectric-slab correction (after Komsa and others, Phys. Rev. X 4, 031044), with r²SCAN+rVV10's static polarisabilities and the far atoms' potentials.", "lab_check_and_known_error": "This kind missed its lab check for levels, sites and ionisation energies, and passed it for the type of doping. The levels were measured by tunnelling in Mo and W dichalcogenides on substrates, while these sheets are free, and are themselves uncertain by 0.1 to 0.35 eV. With spin–orbit shifts added, HSE06's one-electron levels missed 21 measured depths by 0.30 eV on average (14% of the gap, against a mark of 10%), mostly by being shallower, and ordered 87% of clearly different pairs rightly. Its charge transition levels missed 12 by 0.29 eV (15%), the screened hybrid's by 0.27 (14%), and both ordered only 55% rightly. HSE06 had the measured type of doping in 24 of 26 cases, and the site, shape or spin in 10 of 14, some of them measured on thicker crystals, and two hosts' ionisation energies missed by 3% on average. Before doubtful measurements were set aside those were 25 of 29, 10 of 15 and, for three hosts, 6%. No formation energy was checked against a measurement. In r²SCAN+rVV10, and mostly in Mo and W dichalcogenides, a cell about twice as large moved formation energies and levels by 0.02 eV on average (under 1% of the mean energy or gap), though a shallow carrier's can move by 0.2. In that functional VASP repeated 49 formation energies to 0.02 eV on average (0.7% of their mean size), and 99 levels to under 0.01 eV (0.3% of the gap). In 59 cases from across this kind, a search with three times the starts found an HSE06 state that was over 0.1 eV lower (4% of a typical gap) at 10 of 195 charges, by up to 0.85 eV, though at none in a Mo or W dichalcogenide.", "definitions": "A defect counts as named while its guests stay near their sites and no other atom leaves its own by most of a bond. Other defects of the same atoms, such as swaps, weren't searched in full. Charge transition levels are thermodynamic, between the lowest shapes and spins found at each charge, and include the weakly screened energy of charging a sheet in vacuum. Of the band gaps, only the screened hybrid's and G₀W₀'s have that energy too, so a level just beyond another method's edge (a negative depth) can be inside a free sheet's gap. The screened hybrid's depths can be a few tenths of an eV too large, as its gap is mostly wider than G₀W₀'s and lacks spin–orbit coupling. A substrate or a dielectric would narrow the gap, and make donors and acceptors shallower. A carrier spreads over the cell if its mean weight on the outer half of the atoms is over 60% of that on all. A charge that is only such a carrier isn't counted, and a method that doesn't hold a charge has no value for its levels. A defect that is positive at mid-gap acts as a donor, and one that is negative as an acceptor, while a neutral one may still be a deep trap. There two charges are given where a level lies within 0.1 eV, and a neutral defect's spread carrier counts as given up. The screening length is 2π times the in-plane polarisability. One-electron levels are Kohn–Sham eigenvalues above that method's valence band, aligned by the far atoms with no charge correction. They're among the ten bands on either side of the last filled one, less those that spread over the cell. Without spin or spin–orbit coupling each holds two electrons. HSE06's solid reservoirs have r²SCAN+rVV10's cells, which are scaled to its own minimum unless they hold layers, chains or molecules. In a limit that is rich in one of the host's elements, the monolayer sets the other's, and no further compound is considered. A method in which the monolayer is unstable against its elements has no such limits. Heights count from the bent sheet, and nearest atoms are in Å from the defect's middle, with z along the normal. Moments are Hirshfeld's. A small v is a vacancy.", "notes": ["v_Sn–v_S(across)(+2) bends or strains the whole cell, so its energy depends on the cell's size.", "v_Sn–v_S(across)(+2) fits the model of its charge poorly, so its correction is less sure.", "v_Sn–v_S(across)(-1) bends or strains the whole cell, so its energy depends on the cell's size.", "v_Sn–v_S(across)(-1) ended with another shape in rev-vdW-DF2 than it started with.", "v_Sn–v_S(across)(-2) bends or strains the whole cell, so its energy depends on the cell's size.", "v_Sn–v_S(across)(-2) fits the model of its charge poorly, so its correction is less sure.", "In HSE06 the charge -2 is stable over less than 0.15 eV, which is within the method's error."], "host_values": {"lattice_constants_Å": {"HSE06": [3.965, 4.439], "r²SCAN+rVV10": [3.959, 4.353], "rev-vdW-DF2": [4.053, 4.243]}, "bonds_in_HSE06_Å": {"Sn–S": [2.57, 2.66]}, "band_gap_eV": {"HSE06": 2.23, "screened hybrid": 3.08, "r²SCAN+rVV10": 1.87, "rev-vdW-DF2": 1.51, "r²SCAN+rVV10 with spin–orbit coupling": 1.79, "G₀W₀ from r²SCAN, on HSE06's structure": 3.07}, "valence_band_from_the_vacuum_eV": {"HSE06": -5.21, "screened hybrid": -5.67, "r²SCAN+rVV10": -4.95, "rev-vdW-DF2": -4.79, "r²SCAN+rVV10 with spin–orbit coupling": -4.96}, "static_screening_length_in_r²SCAN+rVV10_Å": 79.6, "carriers_trapped_by_the_perfect_sheet": {"about": "In the same cells and methods, the sheet with no defect was searched for a pair of holes or of electrons that traps itself, from joined atoms and broken bonds, and in HSE06 for a single carrier, from a few distortions. A positive depth means that they are lower trapped than in the band, and a negative one that the state is metastable. No barrier to trapping was calculated, and none of this was checked against a measurement.", "states": [{"carriers": "an electron", "structure_in_HSE06": "Of the host's atoms, these have drawn together: S–Sn from 3.37 to 2.67 Å. Of the host's atoms, these have drawn apart: S–Sn from 2.66 to 3.12 Å, S–Sn from 2.66 to 3.15 Å and S–Sn from 2.66 to 3.26 Å. The sheet bends by 0.3 Å across the cell. The largest moment is 0.31 μB, on Sn.", "transition": "(0/-1)", "below_the_conduction_band_eV": {"HSE06": -0.44, "screened hybrid": -0.01}}, {"carriers": "two electrons", "structure_in_HSE06": "Of the host's atoms, these have drawn together: S–Sn from 3.37 to 2.61 Å, S–Sn from 3.37 to 2.69 Å, S–Sn from 3.37 to 2.75 Å and Sn–Sn from 4.16 to 3.01 Å. Of the host's atoms, these have drawn apart: S–Sn from 2.66 to 3.18 Å, S–Sn from 2.66 to 3.24 Å and S–Sn from 2.66 to 3.52 Å. The sheet bends by 0.4 Å across the cell.", "transition": "(0/-2)", "below_the_conduction_band_eV": {"HSE06": -0.16, "screened hybrid": 0.28, "r²SCAN+rVV10": -0.3}}, {"carriers": "a hole", "structure_in_HSE06": "No bond is made or broken. The sheet bends by 0.2 Å across the cell. The largest moment is 0.32 μB, on Sn.", "transition": "(+1/0)", "above_the_valence_band_eV": {"HSE06": -0.15, "screened hybrid": 0.23}}, {"carriers": "two holes", "structure_in_HSE06": "Of the host's atoms, these have drawn together: S–Sn from 3.37 to 2.60 Å (×2). Of the host's atoms, these have drawn apart: S–Sn from 2.66 to 3.47 Å (×2). The sheet bends by 0.5 Å across the cell.", "transition": "(+2/0)", "above_the_valence_band_eV": {"HSE06": -0.08, "screened hybrid": 0.26, "r²SCAN+rVV10": -0.36}}]}, "formation_energy_eV_per_formula_unit": {"HSE06": -0.82, "r²SCAN+rVV10": -0.77, "rev-vdW-DF2": -0.83}}, "formation_energy_when_neutral_eV": {"from α-Sn and α-S": {"HSE06": 1.78, "r²SCAN+rVV10": 1.93, "rev-vdW-DF2": 1.94}, "Sn-rich": {"HSE06": 0.96, "r²SCAN+rVV10": 1.17, "rev-vdW-DF2": 1.11}, "S-rich": {"HSE06": 0.96, "r²SCAN+rVV10": 1.17, "rev-vdW-DF2": 1.11}}, "energy_to_part_it_into_its_two_neutral_defects_eV": {"HSE06": 1.82, "r²SCAN+rVV10": 1.9, "rev-vdW-DF2": 1.85}, "charge_with_the_Fermi_level_at_mid_gap": {"HSE06": "0", "screened hybrid": "0", "r²SCAN+rVV10": "0", "rev-vdW-DF2": "0"}, "charges_stable_within_the_gap": {"HSE06": [2, 0, -1, -2], "screened hybrid": [2, 0, -1, -2]}, "charge_transition_levels": [{"transition": "(+2/+1)", "from_the_vacuum_eV": {"HSE06": -4.89, "screened hybrid": -5.06, "r²SCAN+rVV10": -5.06, "r²SCAN+rVV10 with spin–orbit coupling": -5.07}, "above_the_valence_band_eV": {"HSE06": 0.32, "screened hybrid": 0.61, "r²SCAN+rVV10": -0.1, "r²SCAN+rVV10 with spin–orbit coupling": -0.11}, "below_the_conduction_band_eV": {"HSE06": 1.92, "screened hybrid": 2.47, "r²SCAN+rVV10": 1.97, "r²SCAN+rVV10 with spin–orbit coupling": 1.89}, "notes_on_the_results": {"caution": ["In HSE06 the charge +1 is never the lowest (negative U)."]}}, {"transition": "(+1/0)", "from_the_vacuum_eV": {"HSE06": -5.05, "screened hybrid": -5.11, "r²SCAN+rVV10": -5.04, "r²SCAN+rVV10 with spin–orbit coupling": -5.05}, "above_the_valence_band_eV": {"HSE06": 0.16, "screened hybrid": 0.56, "r²SCAN+rVV10": -0.08, "r²SCAN+rVV10 with spin–orbit coupling": -0.09}, "below_the_conduction_band_eV": {"HSE06": 2.07, "screened hybrid": 2.52, "r²SCAN+rVV10": 1.95, "r²SCAN+rVV10 with spin–orbit coupling": 1.87}, "notes_on_the_results": {"caution": ["In HSE06 the charge +1 is never the lowest (negative U)."]}}, {"transition": "(0/-1)", "from_the_vacuum_eV": {"HSE06": -3.38, "screened hybrid": -3.56, "r²SCAN+rVV10": -3.39, "rev-vdW-DF2": -3.31, "r²SCAN+rVV10 with spin–orbit coupling": -3.41}, "above_the_valence_band_eV": {"HSE06": 1.84, "screened hybrid": 2.11, "r²SCAN+rVV10": 1.57, "rev-vdW-DF2": 1.49, "r²SCAN+rVV10 with spin–orbit coupling": 1.55}, "below_the_conduction_band_eV": {"HSE06": 0.4, "screened hybrid": 0.97, "r²SCAN+rVV10": 0.3, "rev-vdW-DF2": 0.02, "r²SCAN+rVV10 with spin–orbit coupling": 0.23}}, {"transition": "(-1/-2)", "from_the_vacuum_eV": {"HSE06": -3.05, "screened hybrid": -3.09, "r²SCAN+rVV10": -3.06, "rev-vdW-DF2": -3.07, "r²SCAN+rVV10 with spin–orbit coupling": -3.08}, "above_the_valence_band_eV": {"HSE06": 2.16, "screened hybrid": 2.58, "r²SCAN+rVV10": 1.9, "rev-vdW-DF2": 1.72, "r²SCAN+rVV10 with spin–orbit coupling": 1.88}, "below_the_conduction_band_eV": {"HSE06": 0.08, "screened hybrid": 0.5, "r²SCAN+rVV10": -0.03, "rev-vdW-DF2": -0.22, "r²SCAN+rVV10 with spin–orbit coupling": -0.09}}, {"transition": "(+2/0)", "from_the_vacuum_eV": {"HSE06": -4.97, "screened hybrid": -5.09, "r²SCAN+rVV10": -5.05, "rev-vdW-DF2": -5.02, "r²SCAN+rVV10 with spin–orbit coupling": -5.06}, "above_the_valence_band_eV": {"HSE06": 0.24, "screened hybrid": 0.59, "r²SCAN+rVV10": -0.09, "rev-vdW-DF2": -0.23, "r²SCAN+rVV10 with spin–orbit coupling": -0.1}, "below_the_conduction_band_eV": {"HSE06": 1.99, "screened hybrid": 2.5, "r²SCAN+rVV10": 1.96, "rev-vdW-DF2": 1.74, "r²SCAN+rVV10 with spin–orbit coupling": 1.88}}], "agreement_of_the_methods": "HSE06, r²SCAN+rVV10 and rev-vdW-DF2 agree on the sign of the formation energy from the elements, and span 0.16 eV, or 8% of the largest. HSE06, screened hybrid, r²SCAN+rVV10 and rev-vdW-DF2 agree on its charge at mid-gap. From the vacuum, the 3 functionals' (+2/+1) levels span 0.17 eV, or 8% of HSE06's gap. From the vacuum, the 3 functionals' (+1/0) levels span 0.07 eV, or 3% of HSE06's gap. From the vacuum, the 4 functionals' (0/-1) levels span 0.25 eV, or 11% of HSE06's gap. From the vacuum, the 4 functionals' (-1/-2) levels span 0.04 eV, or 2% of HSE06's gap. From the vacuum, the 4 functionals' (+2/0) levels span 0.12 eV, or 5% of HSE06's gap.", "states": [{"charge": 2, "method": "HSE06", "net_spin_μB": 0, "structure": "One Sn lies 0.69 Å inwards and 1.13 Å sideways from a site of Sn, with 3 S at 2.56, 2.60 and 2.65 Å. A site of Sn is empty, and around it S–S is 4.33 Å, against 3.96 Å in the perfect sheet. A site of S is empty. Of the host's atoms, these have drawn together: S–Sn from 3.37 to 2.42 Å and S–Sn from 3.37 to 2.78 Å. The sheet bends by 0.4 Å across the cell.", "Bader_charges_e": ["Sn +0.99"], "one_electron_levels_in_the_gap_eV": {"HSE06": [], "r²SCAN+rVV10 with spin–orbit coupling": ["1.18 (×2): empty"]}, "charge_correction_eV": 1.89, "nearest_atoms": ["Sn -0.56 0.26 -0.71", "S -0.67 -2.08 0.53", "S -3.04 -0.40 -1.12", "S -1.11 1.60 1.40", "Sn 2.99 1.55 -1.36", "Sn 2.67 -2.99 -1.24", "S 2.76 1.59 1.16", "S 0.80 3.86 -0.91", "S -3.12 3.88 -0.95", "Sn -1.10 -3.22 -1.77", "Sn -2.98 -1.01 1.40", "S 3.40 -3.36 1.28", "Sn -4.96 1.37 -1.47", "S 4.81 -0.42 -1.10"], "next_states_found": [{"higher_by_eV": {"HSE06": 0.08}, "net_spin_μB": 0, "structure": "One Sn lies 0.69 Å inwards and 1.13 Å sideways from a site of Sn, with 3 S at 2.56, 2.59 and 2.65 Å. A site of Sn is empty, and around it S–S is 4.06 Å, against 3.96 Å in the perfect sheet. A site of S is empty. Of the host's atoms, these have drawn together: S–Sn from 3.37 to 2.50 Å, S–Sn from 3.37 to 2.67 Å and S–Sn from 3.37 to 2.78 Å. Of the host's atoms, these have drawn apart: S–Sn from 2.66 to 3.38 Å. The sheet bends by 0.4 Å across the cell."}, {"higher_by_eV": {"HSE06": 0.16}, "net_spin_μB": 0, "structure": "A site of Sn is empty, and around it S–S is 4.62 Å, against 3.96 Å in the perfect sheet. A site of S is empty, and around it Sn–Sn is 4.29 Å, against 3.96 Å in the perfect sheet. The two sites are 2.57 Å apart. Of the host's atoms, these have drawn together: S–Sn from 3.37 to 2.43 Å, S–Sn from 3.37 to 2.73 Å and S–Sn from 3.37 to 2.78 Å. The sheet bends by 0.4 Å across the cell."}]}, {"charge": 1, "method": "HSE06", "net_spin_μB": 1, "structure": "One Sn lies 0.74 Å inwards and 1.15 Å sideways from a site of Sn, with 3 S at 2.56, 2.61 and 2.64 Å. A site of Sn is empty, and around it S–S is 4.06 Å, against 3.96 Å in the perfect sheet. A site of S is empty. Of the host's atoms, these have drawn together: S–Sn from 3.37 to 2.67 Å and S–Sn from 3.37 to 2.78 Å. The sheet bends by 0.3 Å across the cell.", "largest_moments_μB": ["Sn 0.34", "S 0.20", "S 0.16", "S 0.07"], "Bader_charges_e": ["Sn +0.99"], "one_electron_levels_in_the_gap_eV": {"HSE06": ["1.09: down, empty, 57% on S, 43% on Sn"], "r²SCAN+rVV10 with spin–orbit coupling": ["0.57: empty"]}, "charge_correction_eV": 0.46, "nearest_atoms": ["Sn -0.60 0.22 -0.65", "S -0.79 -2.09 0.62", "S -1.13 1.62 1.42", "S -3.09 -0.39 -1.08", "Sn 3.01 1.56 -1.32", "S 3.12 -3.06 1.14", "S 2.76 1.62 1.19", "Sn 2.77 -3.08 -1.39", "S 0.80 3.88 -0.91", "S -3.10 3.91 -0.95", "Sn -1.12 -3.20 -1.70", "Sn -3.07 -0.98 1.44", "Sn -5.01 1.39 -1.44", "S 4.82 -0.40 -1.05"], "next_states_found": [{"higher_by_eV": {"HSE06": 0.12}, "net_spin_μB": 1, "structure": "A site of Sn is empty, and around it S–S is 4.42 Å, against 3.96 Å in the perfect sheet. A site of S is empty, and around it Sn–Sn is 4.32 Å, against 3.96 Å in the perfect sheet. The two sites are 2.57 Å apart. Of the host's atoms, these have drawn together: S–Sn from 3.37 to 2.69 Å, S–Sn from 3.37 to 2.73 Å and S–Sn from 3.37 to 2.77 Å. The sheet bends by 0.4 Å across the cell."}]}, {"charge": 0, "method": "HSE06", "net_spin_μB": 0, "structure": "One Sn lies 0.78 Å inwards and 1.16 Å sideways from a site of Sn, with 3 S at 2.55, 2.61 and 2.64 Å. A site of Sn is empty, and around it S–S is 3.97 Å, against 3.96 Å in the perfect sheet. A site of S is empty. Of the host's atoms, these have drawn together: S–Sn from 3.37 to 2.80 Å. The sheet bends by 0.2 Å across the cell.", "Bader_charges_e": ["Sn +0.98"], "one_electron_levels_in_the_gap_eV": {"HSE06": [], "r²SCAN+rVV10 with spin–orbit coupling": []}, "nearest_atoms": ["Sn -0.61 0.21 -0.56", "S -0.86 -2.09 0.71", "S -1.13 1.64 1.48", "S -3.12 -0.36 -1.03", "S 2.99 -2.93 1.14", "Sn 3.02 1.54 -1.26", "S 2.78 1.65 1.25", "S 0.81 3.89 -0.87", "S -3.09 3.92 -0.93", "Sn 2.88 -3.18 -1.36", "Sn -1.10 -3.18 -1.63", "Sn -3.14 -0.97 1.47", "Sn 4.78 -1.09 1.50", "Sn -5.03 1.42 -1.40", "S 4.83 -0.37 -1.00"], "next_states_found": [{"higher_by_eV": {"HSE06": 0.09}, "net_spin_μB": 0, "structure": "A site of Sn is empty, and around it S–S is 4.31 Å, against 3.96 Å in the perfect sheet. A site of S is empty, and around it Sn–Sn is 4.32 Å, against 3.96 Å in the perfect sheet. The two sites are 2.57 Å apart. Of the host's atoms, these have drawn together: S–Sn from 3.37 to 2.75 Å (×2). The sheet bends by 0.3 Å across the cell."}, {"higher_by_eV": {"HSE06": 0.21}, "net_spin_μB": 0, "structure": "One S lies 0.57 Å inwards and 1.17 Å sideways from a site of S, with 3 Sn at 2.59 (×2) and 2.71 Å. From it, that site's other neighbours are 1 Sn at 4.43 Å. One Sn lies 0.43 Å inwards and 1.03 Å sideways from a site of Sn, with 3 S at 2.59 and 2.62 (×2) Å. From it, that site's other neighbours are 1 S at 3.67 Å. A site of Sn is empty. A site of S is empty. Of the host's atoms, these have drawn together: S–Sn from 3.37 to 2.64 Å, S–Sn from 3.37 to 2.65 Å, S–Sn from 3.37 to 2.66 Å (×3), S–Sn from 3.37 to 2.68 Å and S–Sn from 3.37 to 2.70 Å (×2). Of the host's atoms, these have drawn apart: S–Sn from 2.66 to 3.22 Å, S–Sn from 2.66 to 3.36 Å (×2), S–Sn from 2.66 to 3.38 Å, S–Sn from 2.66 to 3.43 Å and S–Sn from 2.66 to 3.44 Å, among others. The sheet bends by 0.3 Å across the cell."}]}, {"charge": -1, "method": "HSE06", "net_spin_μB": 1, "structure": "One S lies 1.11 Å inwards and 1.36 Å sideways from a site of S, with 3 Sn at 2.55, 2.59 and 2.69 Å. One Sn lies 0.20 Å inwards and 1.01 Å sideways from a site of Sn, with 2 S at 2.56 and 2.69 Å and 1 Sn at 3.20 Å. From it, that site's other neighbours are 1 S at 3.46 Å. A site of Sn is empty. A site of S is empty. Of the host's atoms, these have drawn together: S–Sn from 3.37 to 2.62 Å (×2), S–Sn from 3.37 to 2.64 Å, S–Sn from 3.37 to 2.65 Å, S–Sn from 3.37 to 2.66 Å and S–Sn from 3.37 to 2.67 Å, among others. Of the host's atoms, these have drawn apart: S–Sn from 2.66 to 3.30 Å, S–Sn from 2.66 to 3.31 Å, S–Sn from 2.66 to 3.32 Å, S–Sn from 2.66 to 3.33 Å and S–Sn from 2.66 to 3.39 Å (×2), among others. The sheet bends by 0.3 Å across the cell.", "largest_moments_μB": ["Sn 0.39", "Sn 0.33"], "Bader_charges_e": ["S -1.02", "Sn +0.82"], "one_electron_levels_in_the_gap_eV": {"HSE06": ["0.68: up, filled, 73% on Sn, 27% on S", "1.77: down, empty, 75% on Sn, 25% on S"], "r²SCAN+rVV10 with spin–orbit coupling": ["0.56: filled", "1.35: empty"]}, "charge_correction_eV": 0.51, "nearest_atoms": ["S -0.21 -0.69 -0.12", "Sn -0.30 1.75 -1.26", "Sn -2.43 -0.03 1.02", "S -1.28 2.33 1.03", "Sn -0.83 -2.18 -2.09", "Sn 2.81 2.48 -1.15", "S 2.98 -1.95 1.28", "Sn -2.89 -4.13 1.34", "S -3.41 0.24 -1.37", "S 0.64 4.74 -0.98", "Sn 0.78 -4.24 1.29", "S -3.18 4.85 -1.15", "Sn 2.85 -2.05 -1.24", "S -2.84 -3.49 -1.15", "S 0.92 -3.92 -1.25", "S 2.93 3.02 1.31", "S 4.71 0.61 -0.86", "Sn -3.09 4.23 1.33", "Sn 4.75 -0.08 1.62"], "next_states_found": [{"higher_by_eV": {"HSE06": 0.09}, "net_spin_μB": 1, "structure": "One Sn lies 0.50 Å inwards and 1.18 Å sideways from a site of Sn, with 3 S at 2.57, 2.63 and 2.91 Å. A site of Sn is empty, and around it S–S is 3.92 Å, against 3.96 Å in the perfect sheet. A site of S is empty. The sheet bends by 0.2 Å across the cell."}, {"higher_by_eV": {"HSE06": 0.12}, "net_spin_μB": 1, "structure": "A site of Sn is empty, and around it S–S is 4.18 Å, against 3.96 Å in the perfect sheet. A site of S is empty, and around it Sn–Sn is 3.50 Å, against 3.96 Å in the perfect sheet. The two sites are 2.57 Å apart. The sheet bends by 0.3 Å across the cell."}]}, {"charge": -2, "method": "HSE06", "net_spin_μB": 0, "structure": "One S lies 1.23 Å inwards and 1.38 Å sideways from a site of S, with 3 Sn at 2.52, 2.57 and 2.75 Å. One Sn lies 1.21 Å sideways from a site of Sn, with 2 S at 2.64 and 2.75 Å and 1 Sn at 3.04 Å. From it, that site's other neighbours are 1 S at 3.70 Å. A site of Sn is empty. A site of S is empty. Of the host's atoms, these have drawn together: S–Sn from 3.37 to 2.59 Å, S–Sn from 3.37 to 2.60 Å, S–Sn from 3.37 to 2.63 Å, S–Sn from 3.37 to 2.64 Å and S–Sn from 3.37 to 2.66 Å, among others. Of the host's atoms, these have drawn apart: S–Sn from 2.66 to 3.21 Å, S–Sn from 2.66 to 3.28 Å, S–Sn from 2.66 to 3.33 Å (×2), S–Sn from 2.66 to 3.36 Å and S–Sn from 2.66 to 3.39 Å, among others. The sheet bends by 0.3 Å across the cell.", "Bader_charges_e": ["S -1.02", "Sn +0.61"], "one_electron_levels_in_the_gap_eV": {"HSE06": ["1.21: filled, 78% on Sn, 22% on S"], "r²SCAN+rVV10 with spin–orbit coupling": ["1.08 (×2): filled"]}, "charge_correction_eV": 2.08, "nearest_atoms": ["S 0.00 -1.11 -0.30", "Sn 0.07 1.37 -1.50", "Sn -2.18 -0.38 0.86", "S -1.03 1.95 0.82", "Sn -0.71 -2.62 -2.19", "Sn 3.02 2.07 -1.34", "S 3.08 -2.35 1.31", "Sn -2.76 -4.49 1.31", "S 0.86 4.37 -1.12", "S -3.28 -0.21 -1.49", "Sn 0.89 -4.59 1.25", "Sn 2.94 -2.40 -1.21", "S -3.02 4.46 -1.26", "S -2.72 -3.90 -1.19", "S 1.05 -4.35 -1.29", "S 3.13 2.63 1.18", "Sn -2.86 3.77 1.20", "S 4.85 0.04 -0.89", "Sn 4.88 -0.48 1.60"], "next_states_found": [{"higher_by_eV": {"HSE06": 0.17}, "net_spin_μB": 0, "structure": "A site of Sn is empty, and around it S–S is 4.16 Å, against 3.96 Å in the perfect sheet. A site of S is empty, and around it Sn–Sn is 3.21 Å, against 3.96 Å in the perfect sheet. The two sites are 2.57 Å apart. The sheet bends by 0.2 Å across the cell."}, {"higher_by_eV": {"HSE06": 0.4}, "net_spin_μB": 2, "structure": "One Sn lies 0.16 Å outwards and 1.33 Å sideways from a site of S, with 1 S at 2.58 Å and 2 Sn at 3.23 and 3.33 Å. A site of Sn is empty, and around it S–S is 4.31 Å, against 3.96 Å in the perfect sheet. A site of Sn is empty, and around it S–S is 3.72 Å, against 3.66 Å in the perfect sheet. Of the host's atoms, these have drawn together: S–Sn from 3.37 to 2.80 Å. The sheet bends by 0.2 Å across the cell."}]}], "lowest_neutral_shapes_of_the_search": [{"method": "r²SCAN+rVV10, roughly, in the small cell", "above_the_lowest_eV": 0.0, "net_spin_μB": 0, "structure": "One Sn lies 0.87 Å inwards and 1.23 Å sideways from a site of Sn, with 3 S at 2.55, 2.62 and 2.65 Å. A site of Sn is empty, and around it S–S is 3.81 Å, against 3.96 Å in the perfect sheet. A site of S is empty. Of the host's atoms, these have drawn together: S–Sn from 3.31 to 2.79 Å."}, {"method": "r²SCAN+rVV10, roughly, in the small cell", "above_the_lowest_eV": 0.19, "net_spin_μB": 0, "structure": "A site of Sn is empty, and around it S–S is 3.94 Å, against 3.96 Å in the perfect sheet. A site of S is empty, and around it Sn–Sn is 4.26 Å, against 3.96 Å in the perfect sheet. The two sites are 2.57 Å apart. Of the host's atoms, these have drawn together: S–Sn from 3.31 to 2.73 Å and S–Sn from 3.31 to 2.75 Å."}], "run_times": ["r²SCAN+rVV10 single point in our DFT code (48 atoms): 20 s on 4 vCPUs (AMD EPYC).", "r²SCAN+rVV10 rough relaxations of the search, up to eight in turn, in our DFT code, 17 runs (46 atoms): 40 to 1,593 s each on 4 vCPUs (AMD EPYC 9755).", "relaxations with a learned potential, and not DFT (46 atoms): 7 s on one shared H100.", "r²SCAN+rVV10 single point in our DFT code, 7 runs (98 to 100 atoms): 27 to 157 s each on 16 vCPUs (AMD EPYC, AMD EPYC 9755).", "r²SCAN+rVV10 relaxation in our DFT code, 14 runs (98 atoms): 113 to 356 s each on 16 vCPUs (AMD EPYC 9755).", "HSE06 single point in our DFT code (100 atoms): 14 s on one H100.", "HSE06 relaxation in our DFT code, 25 runs (98 atoms): 12 to 23 s each on one H100.", "HSE06 search for a lower electronic state in our DFT code, 8 runs (98 atoms): 25 to 54 s each on one H100.", "r²SCAN+rVV10 search for a lower electronic state in our DFT code, 8 runs (98 atoms): 191 to 392 s each on 16 vCPUs (AMD EPYC 9755, Intel Xeon 6975P-C).", "screened hybrid single point in our DFT code (100 atoms): 29 s on one H100.", "screened hybrid single point with a search for a lower electronic state in our DFT code, 5 runs (98 atoms): 33 to 89 s each on one H100.", "rev-vdW-DF2 single point in our DFT code (100 atoms): 29 s on 16 vCPUs (AMD EPYC).", "rev-vdW-DF2 relaxation with a search for a lower electronic state in our DFT code, 5 runs (98 atoms): 109 to 397 s each on 16 vCPUs (AMD EPYC 9755).", "r²SCAN+rVV10 spin–orbit single point in our DFT code (100 atoms): 15 s on one H200.", "r²SCAN+rVV10 spin–orbit single point with a search for a lower electronic state in our DFT code, 5 runs (98 atoms): 10 to 37 s each on one H100."]}